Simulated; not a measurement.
{"formula": "C11H14Cl2F4N2OOs", "space_group": "P-1", "property": "relaxed structure and formation energy", "method": {"name": "r²SCAN+rVV10", "program": "dft", "known_error": "On molecular and organic crystals with hydrogen in our tests, none with a Hubbard U, it put 14 formation energies 0.1 eV per atom below their measured enthalpies, and made volumes 5% too small, on average. Its competing phases and elements may have used any of our builds. Put on one zero, their energies agreed within 0.13 meV per atom in nine of ten, but about one magnetic run in fifty ended in another state."}, "notes": ["The values with spin–orbit coupling rest on a further run, with no atom moved and the spins started along c. All the others leave it out.", "The hull is built from a list of measured and predicted phases of these elements, in the same method. Most of those were relaxed by a learned potential and then loosely by DFT, which in a few left the potential's cell as it was.", "In our tests the cohesive energies of 22 transition metals missed by 0.4 eV per atom on average, and a compound carries its elements' errors in proportion.", "The formation energy leaves out zero-point energy, which matters with so much hydrogen.", "The cohesive energy is relative to free atoms, and not to free molecules.", "An organic compound can lie far above the hull and still keep, since its bonds change only over high barriers.", "The groups are judged by their atoms' distances, and leave out bonds to metals.", "A label such as N1 counts that element's sites, in the structure's order.", "Our list of phases has no other structure of this formula, so none was compared.", "Without a U, the gap in r²SCAN+rVV10 of a compound with moments on an open d shell can be several times too narrow.", "The magnetic orders were compared without spin–orbit coupling, which is strong on Os, and can change which is lowest.", "r²SCAN+rVV10 can choose the wrong magnetic order, or give one to a crystal that really has none."], "caution": "Some of these results are doubtful; see the notes after them.", "structure": {"cell": {"a": 7.73, "b": 9.832, "c": 10.342, "alpha": 83.4, "beta": 67.66, "gamma": 74.84}, "sites": [["N", "2i", 0.1706, 0.1764, 0.3569], ["N", "2i", 0.2867, 0.3148, 0.1498], ["H", "2i", 0.0175, 0.2896, 0.8187], ["H", "2i", 0.0018, 0.2964, 0.2464], ["H", "2i", 0.0782, 0.3954, 0.3402], ["H", "2i", 0.1643, 0.3751, 0.7312], ["H", "2i", 0.133, 0.3208, 0.0218], ["H", "2i", 0.1713, 0.297, 0.5087], ["H", "2i", 0.1771, 0.0472, 0.2087], ["H", "2i", 0.2609, 0.0857, 0.6503], ["H", "2i", 0.259, 0.6665, 0.9373], ["H", "2i", 0.2694, 0.8267, 0.338], ["H", "2i", 0.3103, 0.8455, 0.5625], ["H", "2i", 0.2798, 0.6468, 0.1749], ["H", "2i", 0.4122, 0.3445, 0.8042], ["H", "2i", 0.4528, 0.3114, 0.2689], ["Os", "1a", 0, 0, 0], ["Os", "1h", 0.5, 0.5, 0.5], ["C", "2i", 0.1196, 0.3036, 0.2763], ["C", "2i", 0.1936, 0.1905, 0.4776], ["C", "2i", 0.1983, 0.0485, 0.3061], ["C", "2i", 0.2442, 0.0727, 0.5535], ["C", "2i", 0.2488, 0.9284, 0.3791], ["C", "2i", 0.2713, 0.9398, 0.5043], ["C", "2i", 0.2705, 0.3244, 0.0236], ["C", "2i", 0.3898, 0.668, 0.9515], ["C", "2i", 0.4024, 0.6587, 0.0827], ["C", "2i", 0.4264, 0.3378, 0.905], ["C", "2i", 0.4522, 0.3185, 0.1641], ["O", "2i", 0.0356, 0.3853, 0.8017], ["Cl", "2i", 0.2363, 0.56, 0.4285], ["Cl", "2i", 0.319, 0.0208, 0.8914], ["F", "2i", 0.0499, 0.8481, 0.8795], ["F", "2i", 0.06, 0.8731, 0.1473], ["F", "2i", 0.3478, 0.6098, 0.6633], ["F", "2i", 0.4058, 0.3341, 0.6]], "relaxed_in": "r²SCAN+rVV10", "before_relaxation": {"source": "a measured one from the Crystallography Open Database", "space_group": "P-1", "cell": {"a": 7.834, "b": 10.052, "c": 10.467, "alpha": 82.82, "beta": 68.42, "gamma": 75.53}, "sites": [["N", "2i", 0.1736, 0.1731, 0.3592], ["N", "2i", 0.2845, 0.3124, 0.1555], ["H", "2i", 0.027, 0.312, 0.825], ["H", "2i", 0.0298, 0.2942, 0.2512], ["H", "2i", 0.0898, 0.3827, 0.3324], ["H", "2i", 0.122, 0.417, 0.746], ["H", "2i", 0.1496, 0.3078, 0.0336], ["H", "2i", 0.1664, 0.2748, 0.5037], ["H", "2i", 0.1905, 0.0494, 0.2259], ["H", "2i", 0.2529, 0.0816, 0.6355], ["H", "2i", 0.2792, 0.6591, 0.9316], ["H", "2i", 0.2786, 0.8528, 0.3468], ["H", "2i", 0.3029, 0.8542, 0.5538], ["H", "2i", 0.3136, 0.6428, 0.147], ["H", "2i", 0.4018, 0.3508, 0.8438], ["H", "2i", 0.4434, 0.3118, 0.2481], ["Os", "1a", 0, 0, 0], ["Os", "1h", 0.5, 0.5, 0.5], ["C", "2i", 0.1217, 0.2981, 0.2794], ["C", "2i", 0.1911, 0.184, 0.4802], ["C", "2i", 0.2028, 0.0492, 0.3074], ["C", "2i", 0.2396, 0.0683, 0.5536], ["C", "2i", 0.252, 0.9317, 0.3792], ["C", "2i", 0.2691, 0.9407, 0.504], ["C", "2i", 0.2709, 0.3207, 0.0306], ["C", "2i", 0.3959, 0.6702, 0.9443], ["C", "2i", 0.4112, 0.6603, 0.0728], ["C", "2i", 0.4224, 0.3345, 0.9162], ["C", "2i", 0.4498, 0.3182, 0.1687], ["O", "2i", 0.0308, 0.3934, 0.8056], ["Cl", "2i", 0.2415, 0.561, 0.4263], ["Cl", "2i", 0.3137, 0.0172, 0.8975], ["F", "2i", 0.045, 0.8509, 0.8826], ["F", "2i", 0.0584, 0.8703, 0.1401], ["F", "2i", 0.3532, 0.6101, 0.6579], ["F", "2i", 0.4054, 0.3422, 0.5997]]}}, "values": {"formation_energy_eV_per_atom": -0.482, "energy_above_hull_meV_per_atom": 245, "cohesive_energy_eV_per_atom": 4.62, "band_gap_eV": 0.49, "gap_is_direct": true, "least_direct_gap_eV": 0.49, "density_g_per_cm3": 2.5, "volume_Å3_per_atom": 10.02, "magnetic_order": "ferromagnetic", "kind_of_order_is_decided_in_this_method": false, "net_moment_μB_per_formula_unit": 2.0, "formation_energy_with_spin_orbit_eV_per_atom": -0.484, "band_gap_with_spin_orbit_eV": 0.49, "covalent_groups_of_non_metals_per_formula_unit": {"C11H12N2": 1, "H2O": 1}, "dimensions_of_bonding": 0, "is_polar": false, "nearest_neighbours_Å": {"H–O": 0.97, "H–C": 1.08, "N–C": 1.35, "H–F": 1.8, "Os–F": 1.91, "Os–Cl": 2.34}, "neighbours": {"N1 and N2": "3 C at 1.35 to 1.47 Å", "H1 and H4": "1 O at 0.97 Å, facing 1 F at 1.80 to 1.82 Å (O–H···F 170 to 173°)", "H2, H3, H5, H6, H7, H8, H9, H10, H11, H12, H13 and H14": "1 C at 1.08 to 1.09 Å", "Os1 and Os2": "4 F at 1.91 to 1.98 Å and 2 Cl at 2.34 Å [OsF₄Cl₂ octahedron, angles 86 to 94°]", "C1": "2 H at 1.09 Å (111° apart) and 2 N at 1.47 Å (N–C–N 109°)", "C2, C3, C7 and C11": "1 H at 1.08 Å, 1 N at 1.35 Å and 1 C at 1.37 to 1.38 Å (N–C–C 120°)", "C4, C5, C6, C8, C9 and C10": "1 H at 1.08 Å and 2 C at 1.37 to 1.39 Å (C–C–C 119 to 120°)", "O": "2 H at 0.97 Å (104° apart)", "Cl1 and Cl2": "1 Os at 2.34 Å", "F1 and F3": "1 Os at 1.91 to 1.92 Å", "F2 and F4": "1 H at 1.80 to 1.82 Å (bonded to another atom) and 1 Os at 1.97 to 1.98 Å"}, "lowest_mixture_of_other_formulas": [{"formula": "NH4(HF)3F", "space_group": "R3c", "share_of_atoms": 0.343, "formation_energy_eV_per_atom": -1.365, "structure_is_from": "the Materials Project"}, {"formula": "C", "share_of_atoms": 0.314}, {"formula": "NH4Cl", "space_group": "P-43m", "share_of_atoms": 0.171, "formation_energy_eV_per_atom": -0.706, "structure_is_from": "the Materials Project"}, {"formula": "(H3O)Cl", "space_group": "R3m", "share_of_atoms": 0.143, "formation_energy_eV_per_atom": -0.969, "structure_is_from": "the Materials Project"}, {"formula": "Os", "share_of_atoms": 0.029}], "energy_above_that_mixture_meV_per_atom": 245}, "measured": ["The calculation began from the structure of COD 2003465 (Bruhn and Preetz, Acta Crystallographica C, 1995, doi:10.1107/S0108270194011960)."], "notes_on_the_results": {"notes": ["DFT reaches this structure both by itself and after a learned potential has taken the relaxation's first steps. No distortion of lower symmetry was looked for, except any that an order of spins or orbitals brings, so the crystal may be unstable against one.", "Another state ties with parallel spins, which are shown by convention.", "The lowest orders that were compared lie within 1 meV per magnetic atom of each other, so in this method the crystal would order only below about 10 K, if at all, unless other pairs of spins couple more strongly.", "Its volume ends 5% smaller than in the measured structure from which it began. The calculation leaves out thermal and zero-point expansion.", "The strongest bonds, judged by their lengths, form separate C₁₁H₁₂N₂, OsCl₂F₄ and H₂O groups, and the shortest contact between those is H–F at 1.80 Å. Between atoms other than H it is O–F at 2.77 Å.", "The formation energy is relative to N₂ molecules, H₂ molecules, hcp Os, graphite, O₂ molecules, Cl₂ molecules and F₂ molecules.", "The magnetic order is undecided, since the lowest states are too close to rank with confidence.", "The band gap is direct, at the zone-boundary point k = (0.5, 0, 0.5). Both edges of the gap belong to the minority spin. The valence bands are as high at the zone-boundary point k = (0.5, 0, 0), to within 0.01 eV. Here k is in the reciprocal axes of the conventional cell."]}, "run_times": {"relaxation_and_ground_state": ["The learned potential PET-MAD, first guess at the structure, which DFT may not use (70 atoms): 56 s on 4 vCPUs (AMD EPYC).", "r²SCAN+rVV10 single point, 19 runs: from 10 s (70 atoms, 24 k-points, light settings) to 3.8 min (70 atoms, 96 k-points, spin-polarised) on 16 vCPUs (Intel Xeon), summing to 17 min.", "r²SCAN+rVV10 relaxation, 6 runs (spin-polarised): from 93 s (70 atoms, 80 k-points, 2 steps) to 5.7 min (70 atoms, 36 k-points, 14 steps) on 16 vCPUs (Intel Xeon), summing to 17 min.", "r²SCAN+rVV10 single point with band energies, 3 runs (70 atoms, spin-polarised): from 53 s (24 k-points, bands at 19 k-points) to 4.2 min (80 k-points, bands at 146 k-points) on 16 vCPUs (Intel Xeon), summing to 8.6 min.", "r²SCAN+rVV10+SOC single point with band energies (70 atoms, 24 k-points, bands at 19 k-points): 2.2 min on 16 vCPUs (Intel Xeon).", "Together these used 12 vCPU-hours."]}}